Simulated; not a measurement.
{"formula": "ZrPt2Au", "space_group": "I4/mmm", "property": "plasma frequency and Fermi velocity", "method": {"name": "r²SCAN", "program": "The DFT code and BoltzTraP2 26.3.1", "known_error": "In our tests on 28 metals, its plasma frequencies missed the measured ones by 13% in the median and were mostly too high, most of all in the magnets Fe and FeSn, at 1.7 and 2.6 times the measured."}, "notes": ["BoltzTraP2 interpolated the bands from 278 irreducible k-points. The sums over the Fermi surface are at 300 K, without spin–orbit coupling. The plasma frequency is Drude's, unscreened. All electrons are taken to have one mean free path λ, which isn't calculated. Correlations that make electrons heavier are left out."], "values": {"plasma_frequency_eV": 4.69, "rms_fermi_velocity_1e5_m_per_s": 6.96, "resistivity_times_mean_free_path_1e-16_ohm_m2": 16.1, "lowest_plasma_frequency_eV": 4.29, "highest_plasma_frequency_eV": 5.41, "resistivity_times_mean_free_path_along_best_axis_1e-16_ohm_m2": 12.0, "resistivity_times_mean_free_path_along_worst_axis_1e-16_ohm_m2": 19.5}, "structure": {"cell": {"a": 4.082, "c": 8.102}, "sites": [["Zr", "2a", 0, 0, 0], ["Pt", "4d", 0, 0.5, 0.25], ["Au", "2b", 0, 0, 0.5]], "relaxed_in": "r²SCAN", "starting_structure": "a calculated one from the Alexandria database"}, "ground_state": {"method": "r²SCAN", "program": "dft", "energy_above_hull_meV_per_atom": 26, "magnetic_order": "none"}, "notes_on_the_results": {"notes": ["The plasma frequency is 4.29 eV in the ab plane and 5.41 along c, with a root mean square of 4.69. On their own k-mesh, these sums have 0.29 states per eV and atom at the Fermi level.", "The resistivity times λ is 19.5 × 10⁻¹⁶ Ω m² in the ab plane and 12.0 along c, with a harmonic mean of 16.1."]}, "run_times": {"this_property": ["r²SCAN single point with band energies, 3 runs (4 atoms, 800 k-points): from 11 s (bands at 105 k-points) to 15 s (bands at 278 k-points) on 4 vCPUs, summing to 38 s.", "BoltzTraP2, band interpolation and Boltzmann transport, 2 runs (4 atoms, 3 bands): 6 s (105 irreducible k-points) and 9 s (278 irreducible k-points) on 4 vCPUs (AMD EPYC).", "Together these used 3.5 vCPU-minutes."]}}